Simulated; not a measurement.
{"formula": "ZnAlAsSe", "space_group": "R3m", "property": "Seebeck coefficient against doping and temperature", "of": {"carriers": "holes"}, "method": {"name": "Boltzmann equation at a constant relaxation time, on HSE06's bands with spin–orbit coupling, as our own script fitted them to its levels and r²SCAN's", "program": "The DFT code and BoltzTraP2 26.3.1"}, "notes": ["BoltzTraP2 interpolated the bands from 227 k-points that symmetry leaves distinct, and misses further points near the edges by about 1 meV.", "Each mass is that of one parabolic band with as many holes and the same conductivity or Seebeck coefficient.", "The values without an axis are for grains of all orientations side by side.", "While one sign of carrier conducts, the coefficient depends on how the relaxation time changes with energy, and not on its length. The second set of values has scattering in proportion to the density of states, which in doped crystals missed measurements by more, nearly always falling short, and sometimes had the wrong sign.", "Doping only moves the Fermi level in the static crystal's bands, which is crude at 10²¹ per cm³. Phonon drag and polarons are left out, and whether the crystal can be so doped or so heated isn't calculated.", "The remaining notes are on the crystal's structure and ground state.", "The gap in r²SCAN is typically 20 to 30% too narrow, by our tests."], "caution": "Some of these results are doubtful; see the notes after them.", "structure": {"cell": {"a": 4.011, "c": 19.629}, "sites": [["Zn", "3a", 0, 0, 0], ["Al", "3a", 0, 0, 0.496], ["As", "3a", 0, 0, 0.1234], ["Se", "3a", 0, 0, 0.6205]], "relaxed_in": "r²SCAN", "starting_structure": "a calculated one, made by putting other elements into a structure from the Materials Project or the Crystallography Open Database and relaxing it with the learned potential PET-OMat"}, "values": {"net_doping_per_cm3": [1e+18, 1e+19, 1e+20, 1e+21], "seebeck_coefficient_microvolt_per_K": {"300 K": [423, 241, 118, 44], "600 K": [570, 376, 204, 86], "900 K": [652, 455, 269, 124]}, "seebeck_coefficient_with_scattering_by_density_of_states_microvolt_per_K": {"300 K": [324, 144, 49, 15], "600 K": [454, 262, 109, 35], "900 K": [536, 341, 165, 59]}, "seebeck_coefficient_by_axis_microvolt_per_K": {"a": {"300 K": [418, 235, 114, 42], "600 K": [564, 370, 200, 83], "900 K": [646, 450, 264, 119]}, "c": {"300 K": [467, 282, 135, 50], "600 K": [602, 406, 224, 99], "900 K": [679, 482, 292, 143]}}, "conductivity_over_relaxation_time_1e18_per_ohm_m_s": {"300 K": [0.056, 0.52, 4.3, 35], "600 K": [0.044, 0.44, 4.1, 34], "900 K": [0.04, 0.39, 3.8, 33]}, "conductivity_over_relaxation_time_by_axis_1e18_per_ohm_m_s": {"a": {"300 K": [0.074, 0.69, 5.4, 42], "600 K": [0.056, 0.55, 5.1, 41], "900 K": [0.049, 0.49, 4.7, 40]}, "c": {"300 K": [0.019, 0.19, 2.1, 20], "600 K": [0.02, 0.2, 2.1, 21], "900 K": [0.021, 0.21, 2.1, 21]}}, "fermi_level_below_the_valence_band_top_eV": {"300 K": [-0.06, 0.01, 0.1, 0.32], "600 K": [-0.19, -0.07, 0.07, 0.31], "900 K": [-0.36, -0.18, 0.01, 0.29]}, "conductivity_mass_in_electron_masses": {"300 K": [0.51, 0.54, 0.66, 0.81], "600 K": [0.64, 0.65, 0.69, 0.83], "900 K": [0.71, 0.72, 0.74, 0.84]}, "seebeck_mass_in_electron_masses": {"300 K": [0.58, 0.63, 0.95, 1.5], "600 K": [0.91, 0.93, 1.1, 1.5], "900 K": [1.1, 1.2, 1.2, 1.6]}, "highest_power_factor_over_relaxation_time_1e10_W_per_m_K2_s": {"300 K": 6.7, "600 K": 25, "900 K": 51}, "doping_at_that_power_factor_per_cm3": {"300 K": 3e+20, "600 K": 1e+21, "900 K": 1e+21}, "seebeck_coefficient_at_that_power_factor_microvolt_per_K": {"300 K": 75, "600 K": 86, "900 K": 124}, "with_a_coefficient_of_at_least_100_microvolt_per_K": {"highest_power_factor_over_relaxation_time_1e10_W_per_m_K2_s": {"300 K": 6.4, "600 K": 25}, "doping_at_that_power_factor_per_cm3": {"300 K": 2e+20, "600 K": 7e+20}, "seebeck_coefficient_at_that_power_factor_microvolt_per_K": {"300 K": 101, "600 K": 101}}, "gap_of_these_bands_eV": 2.31}, "ground_state": {"method": "r²SCAN", "program": "dft", "energy_above_hull_meV_per_atom": 1, "magnetic_order": "none"}, "notes_on_the_results": {"notes": ["The bands are r²SCAN's, corrected by a fit to HSE06's own levels at 58 k-points. Near the edges the fit misses a point that is left out of it by about 1 meV, on average.", "The bands have a gap of 2.31 eV, against a gap of 1.90 eV in r²SCAN with spin–orbit coupling.", "Within 0.3 eV of their top, the valence bands have maxima at Γ (one valley) and at Γ (one valley, 0.09 eV lower).", "The highest power factor is sought among the dopings of 10¹⁷ to 10²¹ per cm³ that give the coefficient the carriers' own sign, and leave the Fermi level within 0.5 eV of the gap. At 600 and 900 K it is still rising at one of those limits. At 300 and 600 K its coefficient is under 100 μV/K in size, so the carriers' own conduction of heat would leave a poor thermoelectric."], "on_the_method": {"known_error": "In our only tests with gaps over 1 eV in r²SCAN, on three oxides and TiCoSb, whose gaps reach 2.2 eV, it fell short of all 14 measured coefficients, typically by a third."}}, "run_times": {"this_property": ["r²SCAN+SOC single point with band energies, 6 runs (4 atoms, 108 k-points): from 12 s (bands at 10 k-points) to 23 s (bands at 54 k-points) on 4 vCPUs, summing to 1.7 min.", "r²SCAN+SOC single point with band energies (4 atoms, 108 k-points, bands at 103 k-points): 11 s on 16 vCPUs (AMD EPYC).", "Gaussian-process model of a hybrid's correction to the bands, 3 runs: 1 to 2 s each on 4 vCPUs (AMD EPYC), summing to 4 s.", "HSE06+SOC single point with band energies, 2 runs (4 atoms, 64 k-points, light settings): 39 s (bands at 28 k-points) and 47 s (bands at 20 k-points) on 16 vCPUs (AMD EPYC).", "BoltzTraP2, band interpolation and Boltzmann transport (4 atoms, 14 bands, 227 irreducible k-points): 24 s on 4 vCPUs (AMD EPYC).", "BoltzTraP2, band interpolation and search for valleys (4 atoms, 14 bands, 227 irreducible k-points): 18 s on 4 vCPUs (AMD EPYC).", "Together these used 36 vCPU-minutes."]}}